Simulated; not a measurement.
{"formula": "Sr2MnAlSe5", "space_group": "Cmc2_1", "property": "relaxed structure and formation energy", "method": {"name": "r²SCAN+rVV10", "program": "dft"}, "notes": ["A learned potential took the relaxation's first steps, and DFT finished it. No distortion of lower symmetry was looked for, except any that an order of spins or orbitals brings, so the crystal may be unstable against one.", "The hull is built from a list of measured and predicted phases of these elements, in the same method. Most of those were relaxed by a learned potential and then loosely by DFT, which in a few left the potential's cell as it was.", "In our tests the cohesive energies of 22 transition metals missed by 0.4 eV per atom on average, and a compound carries its elements' errors in proportion.", "The states at the Fermi level are averaged over about 0.1 eV.", "A label such as Sr1 counts that element's sites, in the structure's order.", "Our list of phases has no other structure of this formula, so none was compared.", "Without a U, r²SCAN+rVV10 can turn an insulating sulfide or selenide with moments into a metal, as r²SCAN did GaV₄S₈ in our tests, though most such metals had no gap in HSE06 either.", "r²SCAN+rVV10 can give a metal moments that are too large, or that the real one lacks, and can choose the wrong order."], "values": {"formation_energy_eV_per_atom": -1.525, "energy_above_hull_meV_per_atom": 59, "cohesive_energy_eV_per_atom": 4.26, "band_gap_eV": 0.0, "states_at_fermi_level_per_eV_per_atom": 0.38, "unenhanced_sommerfeld_coefficient_mJ_per_K2_per_mol_of_atoms": 0.9, "density_g_per_cm3": 4.82, "volume_Å3_per_atom": 24.94, "magnetic_order": "ferromagnetic", "kind_of_order_is_decided_in_this_method": true, "net_moment_μB_per_formula_unit": 4.0, "dimensions_of_bonding": 3, "is_polar": true, "nearest_neighbours_Å": {"Al–Se": 2.32, "Mn–Se": 2.53, "Sr–Se": 3.05}, "neighbours": {"Sr1": "8 Se at 3.05 to 3.50 Å", "Sr2": "8 Se (7 at 3.10 to 3.22 and 1 at 3.70 Å) [1 more Se at 4.37 Å]", "Mn": "6 Se at 2.53 to 2.79 Å [MnSe₆ octahedron, uneven bonds, angles 83 to 100°]", "Al": "4 Se (1 at 2.32, 1 at 2.39 and 2 at 2.43 Å) [AlSe₄ tetrahedron, angles 104 to 117°]", "Se1": "2 Al at 2.43 Å (110° apart), 1 Mn at 2.79 Å and 2 Sr at 3.50 and 3.70 Å", "Se2": "2 Mn at 2.61 Å (100° apart) and 3 Sr (1 at 3.05 and 2 at 3.15 Å)", "Se3": "1 Al at 2.39 Å, 2 Mn at 2.74 Å and 3 Sr (1 at 3.22 and 2 at 3.50 Å)", "Se4": "1 Mn at 2.53 Å and 4 Sr (2 at 3.06 and 2 at 3.11 Å)", "Se5": "1 Al at 2.32 Å and 4 Sr (2 at 3.10 and 2 at 3.13 Å)"}, "shortest_distances_of_other_pairs_Å": {"Mn–Al": 3.47, "Sr–Al": 3.89, "Sr–Mn": 3.91, "Sr–Sr": 3.99, "Mn–Mn": 3.99, "Al–Al": 3.99}, "lowest_mixture_of_other_formulas": [{"formula": "SrAl2Se4", "space_group": "Cccm", "share_of_atoms": 0.389, "formation_energy_eV_per_atom": -1.468, "structure_is_from": "the Materials Project"}, {"formula": "SrSe", "space_group": "Fm-3m", "share_of_atoms": 0.333, "formation_energy_eV_per_atom": -2.388, "structure_is_from": "the Materials Project"}, {"formula": "MnSe2", "space_group": "P-3m1", "share_of_atoms": 0.167, "formation_energy_eV_per_atom": -0.685, "structure_is_by_analogy": true}, {"formula": "MnSe", "space_group": "P6_3/mmc", "share_of_atoms": 0.111, "formation_energy_eV_per_atom": -0.93, "structure_is_from": "the Materials Project"}], "energy_above_that_mixture_meV_per_atom": 59}, "structure": {"cell": {"a": 3.993, "b": 17.791, "c": 12.639}, "sites": [["Sr", "4a", 0, 0.1164, 0], ["Sr", "4a", 0, 0.131, 0.3652], ["Mn", "4a", 0, 0.2106, 0.6536], ["Al", "4a", 0, 0.4349, 0.2463], ["Se", "4a", 0, 0.0543, 0.6377], ["Se", "4a", 0, 0.2872, 0.0204], ["Se", "4a", 0, 0.306, 0.3006], ["Se", "4a", 0, 0.3518, 0.6779], ["Se", "4a", 0, 0.5009, 0.405]], "relaxed_in": "r²SCAN+rVV10", "before_relaxation": {"source": "a calculated one from the Alexandria database", "space_group": "Cmc2_1", "cell": {"a": 4.029, "b": 18.05, "c": 12.76}, "sites": [["Sr", "4a", 0, 0.1171, 0], ["Sr", "4a", 0, 0.1297, 0.3648], ["Mn", "4a", 0, 0.2119, 0.6504], ["Al", "4a", 0, 0.4315, 0.2437], ["Se", "4a", 0, 0.058, 0.6346], ["Se", "4a", 0, 0.2864, 0.0185], ["Se", "4a", 0, 0.3033, 0.2954], ["Se", "4a", 0, 0.3506, 0.6769], ["Se", "4a", 0, 0.4987, 0.4016]]}}, "notes_on_the_results": {"notes": ["Through its 8 Se, Sr1 shares faces with 3 Sr, edges with 3 Sr, 3 Mn and 2 Al, and corners with 4 Sr, 3 Mn and 2 Al. Through its 8 Se, Sr2 shares faces with 3 Sr and 1 Mn, edges with 3 Sr and 2 Mn, and corners with 4 Sr, 2 Mn and 5 Al. Through its 6 Se, Mn shares a face with 1 Sr, edges with 5 Sr, 2 Mn and 2 Al, and corners with 5 Sr. Through its 4 Se, Al shares edges with 2 Sr and 2 Mn, and corners with 7 Sr and 2 Al (Al–Se–Al 110°).", "The formation energy is relative to fcc Sr (ferromagnetic in r²SCAN+rVV10, unlike the real metal; the moments lower that metal by about 8 meV per Sr atom), antiferromagnetic δ-Mn (lower in r²SCAN+rVV10 than its usual form), fcc Al and trigonal Se.", "The MnSe₂ in the mixture lies 50 meV per atom below a measured form, which is in space group Pa-3 (COD 1010097)."], "on_the_method": {"known_error": "On compounds with a large volume per atom in our tests, it missed measured formation enthalpies by 0.06 eV per atom and volumes by 1.7% on average. Its competing phases and elements may have used any of our builds. Put on one zero, their energies agreed within 0.13 meV per atom in nine of ten, but about one magnetic run in fifty ended in another state."}}, "run_times": {"relaxation_and_ground_state": ["The learned potential PET-OMat, first guess at the structure, which DFT may not use (18 atoms): 11 s on 4 vCPUs (AMD EPYC).", "r²SCAN+rVV10 single point (18 atoms, 24 k-points, spin-polarised): 37 s on 4 vCPUs (AMD EPYC).", "r²SCAN+rVV10 single point, 13 runs (spin-polarised): from 19 s (18 atoms, 96 k-points, light settings) to 2.5 min (36 atoms, 150 k-points) on 16 vCPUs (AMD EPYC), summing to 12 min.", "r²SCAN+rVV10 relaxation, 4 runs (spin-polarised): from 76 s (18 atoms, 120 k-points, 8 steps) to 3.3 min (36 atoms, 80 k-points, 7 steps) on 16 vCPUs (AMD EPYC), summing to 7.4 min.", "r²SCAN+rVV10 single point with band energies, 2 runs (18 atoms, 300 k-points, spin-polarised): 60 s (bands at 8 k-points) and 2.0 min (bands at 118 k-points) on 16 vCPUs (AMD EPYC).", "Together these used 6.0 vCPU-hours."]}}